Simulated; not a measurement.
{"formula": "RbBa2Cr2F11", "space_group": "I4/mmm", "property": "effective masses", "method": {"name": "r²SCAN+U without spin–orbit coupling or phonons, as the bare bands' conductivity masses, averaged over each edge's carriers at 300 K", "program": "The DFT code and BoltzTraP2 26.3.1"}, "notes": ["A carrier's mass is the harmonic mean over directions.", "The distance to the next band is the least at one k-point, among the states within 0.1 eV of the edge.", "The moments are held in their order, which a real crystal may have lost at 300 K. Another order, even of nearly the same energy, can halve or double a heavy mass.", "Values are capped at 50 mₑ. A heavier mass is only rough, and the interpolation's noise can make it far too light.", "These masses can depend strongly on the U, and with the same U two codes differed by a quarter in one of our tests. Real carriers in such a crystal may hop as small polarons, which are left out.", "Coordinates of k are in the reciprocal axes of the conventional cell.", "The remaining notes are on the crystal's structure and ground state.", "In our tests on five chlorides and bromides, the gap in r²SCAN with a U was up to 1.5 eV too narrow. We have tested no fluoride, whose gap may be several eV too narrow.", "r²SCAN+U can choose the wrong magnetic order, or give one to a crystal that really has none."], "caution": "Some of these results are doubtful; see the notes after them.", "values": {"electron_mass_mₑ": 5.2, "electron_masses_by_direction_mₑ": {"in the ab plane": 7.8, "along c": 3.1}, "electron_density_of_states_mass_mₑ": 4.2, "effective_density_of_conduction_states_at_300_K_per_cm3": 2.2e+20, "conduction_bottom_at": "zone-boundary point k = (0, 0, 1)", "distance_to_the_next_conduction_band_of_its_spin_eV": 0.2, "hole_mass_mₑ": 45, "hole_masses_by_direction_mₑ": {"in the ab plane": 31, "along c": "over 50"}, "hole_density_of_states_mass_mₑ": 21, "effective_density_of_valence_states_at_300_K_per_cm3": 2.4e+21, "valence_top_at": "zone-boundary point k = (0.5, 0.5, 0)", "distance_to_the_next_valence_band_of_its_spin_eV": 0.0}, "structure": {"cell": {"a": 5.927, "c": 15.257}, "sites": [["Rb", "2a", 0, 0, 0], ["Ba", "4d", 0, 0.5, 0.25], ["Cr", "4e", 0, 0, 0.3756], ["F", "2b", 0, 0, 0.5], ["F", "4e", 0, 0, 0.2509], ["F", "16m", 0.2276, 0.2276, 0.368]], "relaxed_in": "r²SCAN+U (U = 1 eV on Cr)", "starting_structure": "a calculated one, made by putting other elements into a structure from the Materials Project or the Crystallography Open Database and relaxing it with the learned potential PET-OMat"}, "ground_state": {"method": "r²SCAN+U", "program": "dft", "energy_above_hull_meV_per_atom": 1, "magnetic_order": "antiferromagnetic"}, "notes_on_the_results": {"notes": ["Holes, whose edge lies at the zone-boundary point k = (0.5, 0.5, 0): 30.8 mₑ in the ab plane and 1000 along c, with a harmonic mean of 45.4. Their density-of-states mass, with all bands and valleys, is 20.8 mₑ. At the edge's own wavevector, the next band of its spin lies 0.09 eV lower. Among the states within 0.1 eV of the edge, that vertical distance falls to zero."], "on_the_method": {"known_error": "We have no test on magnets or on bands as narrow as its electrons' and holes', whose masses depend strongly on the functional and the U, and whose real carriers often hop as small polarons."}}, "run_times": {"this_property": ["r²SCAN+U single point with band energies, 4 runs (16 atoms, 147 k-points, spin-polarised): from 15 s (bands at 27 k-points) to 81 s (bands at 320 k-points) on 16 vCPUs, summing to 3.1 min.", "BoltzTraP2, band interpolation and Boltzmann transport (16 atoms, 10 bands, 66 irreducible k-points): 9 s on 4 vCPUs (AMD EPYC).", "Together these used 50 vCPU-minutes."]}}